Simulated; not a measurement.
{"formula": "CsKYb2P2", "space_group": "P4mm", "property": "Bader charges", "method": {"name": "r²SCAN+rVV10, with Bader's analysis of the density", "program": "our DFT code", "known_error": "In our tests on over 100 crystals, our DFT code's and VASP's mean charges of an element differed by 0.01 e in the median, and by about 0.3 e at most, in perchlorates, where our DFT code's match a calculation with all the electrons."}, "notes": ["A Bader charge is not an oxidation state: in a salt it's usually smaller, and in an alloy it also counts how the atoms share the space.", "Our own script averages the atoms' charges, and gives any maximum of the density on a bond between two like atoms of a non-metal or metalloid to those atoms.", "The values leave out spin–orbit coupling.", "The remaining notes are on the crystal's structure and ground state.", "r²SCAN binds trivalent Yb too weakly, by about 0.6 eV for each Yb atom beyond its usual error, and divalent YbCl₂ by 0.4, in our tests against measurement.", "r²SCAN puts ytterbium's filled 4f states too high, so the real gap may be much wider than r²SCAN's."], "structure": {"cell": {"a": 4.939, "c": 7.839}, "sites": [["Cs", "1a", 0, 0, 0], ["K", "1b", 0.5, 0.5, 0.2454], ["Yb", "2c", 0.5, 0, 0.6197], ["P", "1a", 0, 0, 0.4453], ["P", "1b", 0.5, 0.5, 0.8003]], "relaxed_in": "r²SCAN+rVV10", "starting_structure": "a calculated one from the Open Quantum Materials Database"}, "values": {"mean_charges_e": {"Cs": 0.63, "K": 0.74, "Yb": 1.32, "P": -2.0}, "mean_basin_volumes_Å3": {"Cs": 41.0, "K": 25.4, "Yb": 19.1, "P": 43.3}}, "ground_state": {"method": "r²SCAN+rVV10", "program": "our DFT code", "energy_above_hull_meV_per_atom": 67, "magnetic_order": "none"}, "notes_on_the_results": {"notes": ["The remaining notes are on the crystal's structure and ground state.", "Spin–orbit coupling takes the ground state's density of states at the Fermi level from 0.00 to 0.79 per eV per atom."]}, "run_times": {"this_property": ["Our DFT code, r²SCAN+rVV10 single point with Bader charges (6 atoms, 490 k-points): 50 s on 4 vCPUs (Intel Xeon)."]}}